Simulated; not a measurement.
{"series": "Core levels of the products of the adsorption of the monoaminosilanes on bare CoSi₂(111), ending in a Si–Co–Si trilayer", "what_changes": "the amino group", "about": "These values are gathered from the members' own records, and the series may have further members that aren't given here. A pair of members is compared in the methods that have both. The methods disagree on it if two put it in opposite orders, each by more than any stated margin, and it's otherwise too close to tell if one is within that margin. Signs are counted likewise. A percentage is null where the mean size is within the margin. Agreement between methods doesn't show that they're right.", "quantities": [{"quantity": "Si 2p3/2 binding energy from the Fermi level, in eV", "methods_and_checks": ["Plane-wave PAW DFT in VASP 6.6.1, as the difference of total energies with and without a core hole, corrected on a surface for the hole's periodic images. Each functional takes the same structure, which r²SCAN+rVV10 in our DFT code relaxed, mostly from a learned potential's proposal. Each element's binding energies are tied to one measured line, so the functionals' agreement on their size shows little, and it's their changes between members that test them. The runs have a frozen core, and on our test molecules r²SCAN's 2p shifts of Al, Si, P and S were on average 6 to 7% larger than all-electron PySCF's, by up to 0.6 eV, and some metals' were off by as large a share or more. A small shift whose initial- and final-state parts nearly cancel can be off by a larger one. A member with unlike atoms of an element gives the sort that its note names. Unless the quantity names an element, that atom can be of another element from one member to the next, as the one that binds comes first. Outside metals each face has its own zero, its vacuum level, so a change of binding energy between faces includes that of their potentials, and spectra wouldn't show it as it stands. Members can differ in their site and coverage, and their own records have the known errors."], "members": [{"member": "SiH3(NMe2)", "note": "2p3/2 of Si in C2H8NSi, bonded to 2 H and N, and to Co of the surface; its sort is unchecked against measurements", "r²SCAN": 100.16, "RPBE": 100.2, "PBEsol": 100.21}, {"member": "SiH3(NEt2)", "note": "2p3/2 of Si in C4H12NSi, bonded to 2 H and N, and to Co of the surface; its sort is unchecked against measurements", "r²SCAN": 100.14, "RPBE": 100.18, "PBEsol": 100.19}, {"member": "SiH3(NiPr2)", "note": "2p3/2 of Si in C6H16NSi, bonded to 2 H and N, and to Co and Si of the surface; its sort is unchecked against measurements", "r²SCAN": 99.83, "RPBE": 99.88, "PBEsol": 99.9}, {"member": "SiH3(NSi2H6)", "note": "2p3/2 of Si in H7NSi3, bonded to 2 H and N, and to Co of the surface; its sort is unchecked against measurements", "r²SCAN": 100.34, "RPBE": 100.36, "PBEsol": 100.39}], "agreement": {"margin": 0.1, "all methods": {"on_each_member's_sign": {"agree": 4, "disagree": 0}, "on_each_pair's_order": {"agree": 5, "disagree": 0, "too_close_to_tell": 1}}, "RPBE against r²SCAN": {"on_each_member's_sign": {"agree": 4, "disagree": 0}, "on_each_pair's_order": {"agree": 5, "disagree": 0, "too_close_to_tell": 1}, "mean_difference": 0.0375, "mean_absolute_difference_as_percent_of_the_mean_size": 0.0, "mean_absolute_difference_in_changes_between_members_as_percent_of_their_mean_size": 5.8}, "PBEsol against r²SCAN": {"on_each_member's_sign": {"agree": 4, "disagree": 0}, "on_each_pair's_order": {"agree": 5, "disagree": 0, "too_close_to_tell": 1}, "mean_difference": 0.055, "mean_absolute_difference_as_percent_of_the_mean_size": 0.1, "mean_absolute_difference_in_changes_between_members_as_percent_of_their_mean_size": 3.9}}}, {"quantity": "shift of the named atom's line from the free molecule's, in eV", "methods_and_checks": ["Plane-wave PAW DFT in VASP 6.6.1, as the difference of total energies with and without a core hole, corrected on a surface for the hole's periodic images. Each functional takes the same structure, which r²SCAN+rVV10 in our DFT code relaxed, mostly from a learned potential's proposal. Each element's binding energies are tied to one measured line, so the functionals' agreement on their size shows little, and it's their changes between members that test them. The runs have a frozen core, and on our test molecules r²SCAN's 2p shifts of Al, Si, P and S were on average 6 to 7% larger than all-electron PySCF's, by up to 0.6 eV, and some metals' were off by as large a share or more. A small shift whose initial- and final-state parts nearly cancel can be off by a larger one. A member with unlike atoms of an element gives the sort that its note names. Unless the quantity names an element, that atom can be of another element from one member to the next, as the one that binds comes first. Outside metals each face has its own zero, its vacuum level, so a change of binding energy between faces includes that of their potentials, and spectra wouldn't show it as it stands. Members can differ in their site and coverage, and their own records have the known errors."], "members": [{"member": "SiH3(NMe2)", "note": "2p3/2 of Si in C2H8NSi, bonded to 2 H and N, and to Co of the surface; counted from free SiH3(NMe2)'s Si bonded to 3 H and N; its sort is unchecked against measurements", "r²SCAN": -1.26, "RPBE": -1.4, "PBEsol": -1.27}, {"member": "SiH3(NEt2)", "note": "2p3/2 of Si in C4H12NSi, bonded to 2 H and N, and to Co of the surface; counted from free SiH3(NEt2)'s Si bonded to 3 H and N; its sort is unchecked against measurements", "r²SCAN": -1.12, "RPBE": -1.25, "PBEsol": -1.12}, {"member": "SiH3(NiPr2)", "note": "2p3/2 of Si in C6H16NSi, bonded to 2 H and N, and to Co and Si of the surface; counted from free SiH3(NiPr2)'s Si bonded to 3 H and N; its sort is unchecked against measurements", "r²SCAN": -1.29, "RPBE": -1.41, "PBEsol": -1.28}, {"member": "SiH3(NSi2H6)", "note": "2p3/2 of Si in H7NSi3, bonded to 2 H and N, and to Co of the surface; counted from free SiH3(NSi2H6)'s Si bonded to 3 H and N; its sort is unchecked against measurements", "r²SCAN": -1.53, "RPBE": -1.66, "PBEsol": -1.52}], "agreement": {"margin": 0.1, "all methods": {"on_each_member's_sign": {"agree": 4, "disagree": 0}, "on_each_pair's_order": {"agree": 5, "disagree": 0, "too_close_to_tell": 1}}, "RPBE against r²SCAN": {"on_each_member's_sign": {"agree": 4, "disagree": 0}, "on_each_pair's_order": {"agree": 5, "disagree": 0, "too_close_to_tell": 1}, "mean_difference": -0.13, "mean_absolute_difference_as_percent_of_the_mean_size": 10.0, "mean_absolute_difference_in_changes_between_members_as_percent_of_their_mean_size": 4.8}, "PBEsol against r²SCAN": {"on_each_member's_sign": {"agree": 4, "disagree": 0}, "on_each_pair's_order": {"agree": 5, "disagree": 0, "too_close_to_tell": 1}, "mean_difference": 0.0025, "mean_absolute_difference_as_percent_of_the_mean_size": 0.6, "mean_absolute_difference_in_changes_between_members_as_percent_of_their_mean_size": 5.6}}}, {"quantity": "N 1s binding energy from the Fermi level, in eV", "methods_and_checks": ["Plane-wave PAW DFT in VASP 6.6.1, as the difference of total energies with and without a core hole, corrected on a surface for the hole's periodic images. Each functional takes the same structure, which r²SCAN+rVV10 in our DFT code relaxed, mostly from a learned potential's proposal. Each element's binding energies are tied to one measured line, so the functionals' agreement on their size shows little, and it's their changes between members that test them. The runs have a frozen core, and on our test molecules r²SCAN's 2p shifts of Al, Si, P and S were on average 6 to 7% larger than all-electron PySCF's, by up to 0.6 eV, and some metals' were off by as large a share or more. A small shift whose initial- and final-state parts nearly cancel can be off by a larger one. A member with unlike atoms of an element gives the sort that its note names. Unless the quantity names an element, that atom can be of another element from one member to the next, as the one that binds comes first. Outside metals each face has its own zero, its vacuum level, so a change of binding energy between faces includes that of their potentials, and spectra wouldn't show it as it stands. Members can differ in their site and coverage, and their own records have the known errors."], "members": [{"member": "SiH3(NMe2)", "note": "1s of N in C2H8NSi, bonded to 2 C and Si, and to Si of the surface; its sort is unchecked against measurements", "r²SCAN": 399.32, "RPBE": 399.36, "PBEsol": 399.48}, {"member": "SiH3(NEt2)", "note": "1s of N in C4H12NSi, bonded to 2 C and Si, and to Si of the surface; its sort is unchecked against measurements", "r²SCAN": 399.07, "RPBE": 399.11, "PBEsol": 399.25}, {"member": "SiH3(NiPr2)", "note": "1s of N in C6H16NSi, bonded to 2 C and Si, and to Si of the surface; its sort is unchecked against measurements", "r²SCAN": 398.37, "RPBE": 398.42, "PBEsol": 398.57}, {"member": "SiH3(NSi2H6)", "note": "1s of N in H7NSi3, bonded to 3 Si, and to Si of the surface; its sort is unchecked against measurements", "r²SCAN": 397.97, "RPBE": 397.99, "PBEsol": 398.15}], "agreement": {"margin": 0.1, "all methods": {"on_each_member's_sign": {"agree": 4, "disagree": 0}, "on_each_pair's_order": {"agree": 6, "disagree": 0}}, "RPBE against r²SCAN": {"on_each_member's_sign": {"agree": 4, "disagree": 0}, "on_each_pair's_order": {"agree": 6, "disagree": 0}, "mean_difference": 0.0375, "mean_absolute_difference_as_percent_of_the_mean_size": 0.0, "mean_absolute_difference_in_changes_between_members_as_percent_of_their_mean_size": 1.9}, "PBEsol against r²SCAN": {"on_each_member's_sign": {"agree": 4, "disagree": 0}, "on_each_pair's_order": {"agree": 6, "disagree": 0}, "mean_difference": 0.18, "mean_absolute_difference_as_percent_of_the_mean_size": 0.0, "mean_absolute_difference_in_changes_between_members_as_percent_of_their_mean_size": 2.5}}}, {"quantity": "C 1s binding energy from the Fermi level, in eV", "methods_and_checks": ["Plane-wave PAW DFT in VASP 6.6.1, as the difference of total energies with and without a core hole, corrected on a surface for the hole's periodic images. Each functional takes the same structure, which r²SCAN+rVV10 in our DFT code relaxed, mostly from a learned potential's proposal. Each element's binding energies are tied to one measured line, so the functionals' agreement on their size shows little, and it's their changes between members that test them. The runs have a frozen core, and on our test molecules r²SCAN's 2p shifts of Al, Si, P and S were on average 6 to 7% larger than all-electron PySCF's, by up to 0.6 eV, and some metals' were off by as large a share or more. A small shift whose initial- and final-state parts nearly cancel can be off by a larger one. A member with unlike atoms of an element gives the sort that its note names. Unless the quantity names an element, that atom can be of another element from one member to the next, as the one that binds comes first. Outside metals each face has its own zero, its vacuum level, so a change of binding energy between faces includes that of their potentials, and spectra wouldn't show it as it stands. Members can differ in their site and coverage, and their own records have the known errors."], "members": [{"member": "SiH3(NMe2)", "note": "1s of C in C2H8NSi, bonded to 3 H and N; its sort is unchecked against measurements", "r²SCAN": 285.61, "RPBE": 285.64, "PBEsol": 285.59}, {"member": "SiH3(NEt2)", "note": "1s of C in C4H12NSi, bonded to 2 H, N and C; its sort is unchecked against measurements", "r²SCAN": 285.59, "RPBE": 285.62, "PBEsol": 285.64}, {"member": "SiH3(NiPr2)", "note": "1s of C in C6H16NSi, bonded to H, N and 2 C; its sort is unchecked against measurements", "r²SCAN": 285.39, "RPBE": 285.42, "PBEsol": 285.49}], "agreement": {"margin": 0.1, "all methods": {"on_each_member's_sign": {"agree": 3, "disagree": 0}, "on_each_pair's_order": {"agree": 1, "disagree": 0, "too_close_to_tell": 2}}, "RPBE against r²SCAN": {"on_each_member's_sign": {"agree": 3, "disagree": 0}, "on_each_pair's_order": {"agree": 2, "disagree": 0, "too_close_to_tell": 1}, "mean_difference": 0.03, "mean_absolute_difference_as_percent_of_the_mean_size": 0.0, "mean_absolute_difference_in_changes_between_members_as_percent_of_their_mean_size": 0.0}, "PBEsol against r²SCAN": {"on_each_member's_sign": {"agree": 3, "disagree": 0}, "on_each_pair's_order": {"agree": 1, "disagree": 0, "too_close_to_tell": 2}, "mean_difference": 0.0433, "mean_absolute_difference_as_percent_of_the_mean_size": 0.0, "mean_absolute_difference_in_changes_between_members_as_percent_of_their_mean_size": 54.5}}}, {"quantity": "shift from the substrate's own line, of a surface atom that the species has changed, in eV", "methods_and_checks": ["Plane-wave PAW DFT in VASP 6.6.1, as the difference of total energies with and without a core hole, corrected on a surface for the hole's periodic images. Each functional takes the same structure, which r²SCAN+rVV10 in our DFT code relaxed, mostly from a learned potential's proposal. Each element's binding energies are tied to one measured line, so the functionals' agreement on their size shows little, and it's their changes between members that test them. The runs have a frozen core, and on our test molecules r²SCAN's 2p shifts of Al, Si, P and S were on average 6 to 7% larger than all-electron PySCF's, by up to 0.6 eV, and some metals' were off by as large a share or more. A small shift whose initial- and final-state parts nearly cancel can be off by a larger one. A member with unlike atoms of an element gives the sort that its note names. Unless the quantity names an element, that atom can be of another element from one member to the next, as the one that binds comes first. Outside metals each face has its own zero, its vacuum level, so a change of binding energy between faces includes that of their potentials, and spectra wouldn't show it as it stands. Members can differ in their site and coverage, and their own records have the known errors."], "members": [{"member": "SiH3(NMe2)", "note": "2p3/2 of surface Co bonded to 7 Si, and to Si of the species; its sort is unchecked against measurements", "r²SCAN": 0.23, "RPBE": 0.2, "PBEsol": 0.19}, {"member": "SiH3(NEt2)", "note": "2p3/2 of surface Co bonded to 7 Si, and to Si of the species; its sort is unchecked against measurements", "r²SCAN": 0.22, "RPBE": 0.2, "PBEsol": 0.19}, {"member": "SiH3(NiPr2)", "note": "2p3/2 of surface Si bonded to 3 Co, and to N and Si of the species; its sort is unchecked against measurements", "r²SCAN": -0.02, "RPBE": -0.03, "PBEsol": 0.0}, {"member": "SiH3(NSi2H6)", "note": "2p3/2 of surface Co bonded to 7 Si, and to Si of the species; its sort is unchecked against measurements", "r²SCAN": 0.33, "RPBE": 0.3, "PBEsol": 0.29}], "agreement": {"margin": 0.1, "all methods": {"on_each_member's_sign": {"agree": 3, "disagree": 0, "too_close_to_tell": 1}, "on_each_pair's_order": {"agree": 3, "disagree": 0, "too_close_to_tell": 3}}, "RPBE against r²SCAN": {"on_each_member's_sign": {"agree": 3, "disagree": 0, "too_close_to_tell": 1}, "on_each_pair's_order": {"agree": 3, "disagree": 0, "too_close_to_tell": 3}, "mean_difference": -0.0225, "mean_absolute_difference_as_percent_of_the_mean_size": 11.3, "mean_absolute_difference_in_changes_between_members_as_percent_of_their_mean_size": 6.6}, "PBEsol against r²SCAN": {"on_each_member's_sign": {"agree": 3, "disagree": 0, "too_close_to_tell": 1}, "on_each_pair's_order": {"agree": 3, "disagree": 0, "too_close_to_tell": 3}, "mean_difference": -0.0225, "mean_absolute_difference_as_percent_of_the_mean_size": 16.3, "mean_absolute_difference_in_changes_between_members_as_percent_of_their_mean_size": 17.9}}}]}